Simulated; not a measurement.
{"formula": "CsVSbI6", "space_group": "P312", "property": "magnetic ground state among collinear orders", "method": {"name": "r²SCAN+U+rVV10 (U = 1 eV on V)", "program": "dft", "known_error": "On oxides and halides with a U in our tests, it told rightly whether a magnet has a net moment or is an antiferromagnet in 158 of 184, missed measured ordered moments by 0.3 μB on average, and gave an order to 10 of 11 that really have none. Its competing phases and elements may have used any of our builds. Put on one zero, their energies agreed within 0.13 meV per atom in nine of ten, but about one magnetic run in fifty ended in another state."}, "notes": ["The moments are spins alone, and a site's is that within a sphere whose radius is about 0.4 of its atom's shortest bond.", "The values with spin–orbit coupling rest on a further run, with no atom moved and the spins started along c. All the others leave it out.", "In our tests on five chlorides and bromides, the gap in r²SCAN with a U was up to 1.5 eV too narrow.", "With spin–orbit coupling a gap in r²SCAN+U+rVV10 is usually too narrow, so it needn't be nearer the real one than the gap without.", "The nearest spins form triangles, whose three spins can't all be opposed. So a non-collinear order, which this search leaves out, may be lower."], "caution": "Some of these results are doubtful; see the notes after them.", "values": {"magnetic_order": "antiferromagnetic", "kind_of_order_is_decided_in_this_method": false, "net_moment_μB_per_formula_unit": 0.0, "site_moments_μB": {"V": [2.68, -2.68]}, "with_spin_orbit": {"sizes_of_spin_moments_μB": {"V": 2.68}}, "without_it_on_the_same_k_points": {"sizes_of_spin_moments_μB": {"V": 2.68}}, "list_of_orders": [{"order": "the ground state's order (spins opposed in 2/3 of the V–V pairs at 7.52 Å and all at 8.62 Å)", "energy_meV_per_magnetic_atom": -0.5}, {"order": "spins opposed in 2/3 of the V–V pairs at 7.52 Å and none at 8.62 Å", "energy_meV_per_magnetic_atom": -0.5}, {"order": "spins opposed in none of the V–V pairs at 7.52 Å and all at 8.62 Å", "energy_meV_per_magnetic_atom": 0.0}, {"order": "parallel spins", "energy_meV_per_magnetic_atom": 0}]}, "structure": {"cell": {"a": 7.522, "c": 8.62}, "sites": [["Cs", "1a", 0, 0, 0], ["V", "1d", "1/3", "2/3", 0.5], ["Sb", "1f", "2/3", "1/3", 0.5], ["I", "6l", 0.0162, 0.369, 0.6962]], "relaxed_in": "r²SCAN+U+rVV10 (U = 1 eV on V)", "starting_structure": "a calculated one from the Alexandria database"}, "ground_state": {"method": "r²SCAN+U+rVV10", "program": "dft", "energy_above_hull_meV_per_atom": 72}, "notes_on_the_results": {"notes": ["By their coarse meshes of k-points, the list's energies can be several meV off.", "The magnetic order is undecided, since the lowest states are too close to rank with confidence. One of them has a net moment of 3.0 μB per formula unit, and the values are for another. Spins are opposed in 2/3 of the V–V pairs at 7.52 Å and in all at 8.62 Å. The spins form alternating (101) layers, 5.2 Å apart. With its spins parallel, the net moment is 3.00 μB per formula unit, which counts the spin outside the spheres too. The spins lie 7.5 Å or more apart and hardly couple, so they would be paramagnetic at all but the lowest temperatures.", "This is the lowest state found from five collinear starts. The list's distances and energies, per V, are from rougher runs with fewer k-points, on the structure relaxed from parallel spins. With the full k-points, and relaxed only where that promised a gain, this state lies 0.5 meV per V below parallel spins. Relaxing this order promised next to no gain, so its structure is the one to which the parallel start relaxed. The gap depends on the order: in r²SCAN+U+rVV10 and on the same k-points, another state, with a net moment of 3.0 μB per formula unit, has a gap that is 0.14 eV narrower. The list leaves out the state without moments, which lies at +3063.", "The ground state's band edges weren't searched for again with spin–orbit coupling, so its gap with that may be too wide."]}}